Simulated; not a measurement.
{"formula": "TiPd6Zn5", "space_group": "P2/m", "property": "relaxed structure and formation energy", "method": {"name": "r²SCAN", "program": "dft", "known_error": "On alloys and other crystals with few anions or none in our tests, it missed measured formation enthalpies by 0.05 eV per atom and volumes by 1.5% on average. Its competing phases and elements may have used any of our builds. Put on one zero, their energies agreed within 0.13 meV per atom in nine of ten, but about one magnetic run in fifty ended in another state."}, "notes": ["A learned potential took the relaxation's first steps, and DFT finished it. No distortion of lower symmetry was looked for, except any that an order of spins or orbitals brings, so the crystal may be unstable against one.", "The hull is built from a list of measured and predicted phases of these elements, in the same method. Most of those were relaxed by a learned potential and then loosely by DFT, which in a few left the potential's cell as it was.", "In our tests the cohesive energies of 22 transition metals missed by 0.4 eV per atom on average, and a compound carries its elements' errors in proportion.", "The states at the Fermi level are averaged over about 0.1 eV.", "A label such as Pd1 counts that element's sites, in the structure's order.", "The formation energy is relative to ω-Ti (lower in r²SCAN than its usual form), fcc Pd (ferromagnetic in r²SCAN, unlike the real metal; the moments lower that metal by about 10 meV per Pd atom) and hcp Zn.", "Our list of phases has no other structure of this formula, so none was compared."], "values": {"formation_energy_eV_per_atom": -0.593, "energy_above_hull_meV_per_atom": 15, "cohesive_energy_eV_per_atom": 3.65, "band_gap_eV": 0.0, "states_at_fermi_level_per_eV_per_atom": 0.34, "unenhanced_sommerfeld_coefficient_mJ_per_K2_per_mol_of_atoms": 0.79, "density_g_per_cm3": 9.89, "volume_Å3_per_atom": 14.18, "magnetic_order": "none", "dimensions_of_bonding": 3, "is_polar": false, "nearest_neighbours_Å": {"Pd–Zn": 2.64, "Ti–Pd": 2.65}, "neighbours": {"Ti": "8 Pd (4 at 2.65 and 4 at 2.67 Å) and 4 Zn (2 at 2.86 and 2 at 2.90 Å) [cuboctahedron]", "Pd1": "6 Zn (2 at 2.64, 2 at 2.66 and 2 at 2.67 Å), 2 Ti at 2.67 Å and 4 Pd (1 at 2.85 and 3 at 2.88 Å) [cuboctahedron]", "Pd2": "7 Zn at 2.65 to 2.69 Å, 1 Ti at 2.65 Å and 4 Pd (1 at 2.83, 1 at 2.85 and 2 at 2.88 Å) [cuboctahedron]", "Zn1": "8 Pd (4 at 2.65 and 4 at 2.66 Å), 2 Ti at 2.86 Å and 2 Zn at 2.88 Å [cuboctahedron]", "Zn2": "8 Pd (2 at 2.66, 2 at 2.67 and 4 at 2.68 Å), 3 Zn (1 at 2.79 and 2 at 2.86 Å) and 1 Ti at 2.90 Å [cuboctahedron]", "Zn3": "8 Pd (2 at 2.64, 4 at 2.66 and 2 at 2.69 Å) and 4 Zn (1 at 2.84, 2 at 2.86 and 1 at 2.88 Å) [cuboctahedron]"}, "lowest_mixture_of_other_formulas": [{"formula": "PdZn", "space_group": "P4/mmm", "share_of_atoms": 0.667, "formation_energy_eV_per_atom": -0.596, "structure_is_from": "the Materials Project"}, {"formula": "TiPd2Zn", "space_group": "I4/mmm", "share_of_atoms": 0.333, "formation_energy_eV_per_atom": -0.634, "structure_is_from": "Alexandria"}], "energy_above_that_mixture_meV_per_atom": 15}, "structure": {"cell": {"a": 4.492, "b": 5.727, "c": 6.687, "beta": 98.49}, "sites": [["Ti", "1a", 0, 0, 0], ["Pd", "2j", 0.5, 0.2512, 0], ["Pd", "4o", 0.1583, 0.2514, 0.3322], ["Zn", "1b", 0, 0.5, 0], ["Zn", "2m", 0.3432, 0, 0.6648], ["Zn", "2n", 0.3417, 0.5, 0.6687]], "relaxed_in": "r²SCAN", "before_relaxation": {"source": "a calculated one from the Alexandria database", "space_group": "P2/m", "cell": {"a": 4.553, "b": 5.769, "c": 6.755, "beta": 97.88}, "sites": [["Ti", "1a", 0, 0, 0], ["Pd", "2j", 0.5, 0.2507, 0], ["Pd", "4o", 0.1564, 0.251, 0.3312], ["Zn", "1b", 0, 0.5, 0], ["Zn", "2m", 0.3438, 0, 0.6647], ["Zn", "2n", 0.3429, 0.5, 0.6676]]}}, "notes_on_the_results": {"notes": ["The relaxed crystal is itself among the listed phases, one from Alexandria.", "No lower state came from starting with parallel or opposed spins."]}, "run_times": {"relaxation_and_ground_state": ["The learned potential PET-MAD, first guess at the structure, which DFT may not use (12 atoms): 11 s on 4 vCPUs (AMD EPYC).", "r²SCAN single point, 3 runs (12 atoms): from 16 s (192 k-points, light settings) to 20 s (60 k-points, spin-polarised) on 4 vCPUs (AMD EPYC), summing to 53 s.", "r²SCAN single point, 8 runs: from 11 s (12 atoms, 192 k-points, spin-polarised, light settings) to 27 s (24 atoms, 96 k-points, spin-polarised, light settings) on 16 vCPUs (AMD EPYC), summing to 2.4 min.", "r²SCAN relaxation (12 atoms, 250 k-points, 6 steps): 17 s on 16 vCPUs (AMD EPYC).", "r²SCAN single point with band energies (12 atoms, 270 k-points, bands at 384 k-points): 16 s on 16 vCPUs (AMD EPYC).", "Together these used 51 vCPU-minutes."]}}